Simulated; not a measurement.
{"formula": "C18H30N4O8S2", "space_group": "P-1", "property": "orbital make-up of the electronic states", "method": {"name": "r²SCAN+rVV10, with Löwdin's projections of the states", "program": "our DFT code", "known_error": "In our tests on 61 crystals, our DFT code and VASP agreed within 0.05 eV on a centre and 1 point on a share nine times in ten, but another choice of orbitals often changes a share by 10 to 60% of itself, and typically moves a centre by 0.1 eV, or by 0.3 for an early metal's d and 0.7 for a metal's p."}, "notes": ["Our DFT code projects the states on free atoms' orbitals, made orthogonal by Löwdin's method, and our own script averages over energy, so counts and shares are approximate.", "A shell's centre is the mean energy of the middle 80% of its filled states, over all its element's atoms, and its marks are the means around their 10% and 90% points. Its count includes its share of the bonds, so a formally empty shell has one too.", "Energies are from the valence-band top, and states are counted down to −12 eV. A shell may have gaps between its marks, so its centre is a mean and needn't be a level. Weight in a distant band can pull a mark far out, and the centre too.", "The shares of the highest filled and the lowest empty state are means over any states that are degenerate with them. Those within 0.3 eV can differ, since a flatter band nearby can outweigh that state.", "The rest of the states lies in shells that aren't named, such as most elements' outer s, or in no orbital, as between the atoms.", "The remaining notes are on the crystal's structure and ground state.", "In a crystal of molecules, the gap in r²SCAN+rVV10 was typically 35 to 45% narrower than by G₀W₀ in our tests."], "caution": "Some of these results are doubtful; see the notes after them.", "values": {"filled_shells": {"C 2p": {"electrons_per_atom": 2.7, "centre_eV": -5.47, "lower_mark_eV": -9.0, "upper_mark_eV": -2.3}, "H 1s": {"electrons_per_atom": 0.6, "centre_eV": -5.62, "lower_mark_eV": -9.4, "upper_mark_eV": -3.1}, "O 2p": {"electrons_per_atom": 4.7, "centre_eV": -3.34, "lower_mark_eV": -7.2, "upper_mark_eV": -0.9}, "N 2p": {"electrons_per_atom": 3.3, "centre_eV": -5.68, "lower_mark_eV": -10.3, "upper_mark_eV": -1.2}, "S 3p": {"electrons_per_atom": 2.7, "centre_eV": -4.75, "lower_mark_eV": -6.8, "upper_mark_eV": -0.7}}, "shares_within_0.3_eV_of_the_valence_band_top_percent": {"C 2p": 46, "O 2p": 27, "N 2p": 18, "H 1s": 6, "the rest": 2}, "shares_within_0.3_eV_of_the_conduction_band_bottom_percent": {"C 2p": 63, "N 2p": 16, "O 2p": 13, "H 1s": 1, "the rest": 6}, "shares_of_the_highest_filled_state_percent": {"C 2p": 45, "O 2p": 31, "N 2p": 17, "H 1s": 5, "the rest": 2}, "shares_of_the_lowest_empty_state_percent": {"C 2p": 63, "N 2p": 15, "O 2p": 13, "H 1s": 2, "the rest": 7}}, "structure": {"cell": {"a": 5.159, "b": 9.031, "c": 12.44, "alpha": 101.04, "beta": 91.8, "gamma": 103.68}, "sites": [["C", "2i", 0.038, 0.477, 0.4417], ["C", "2i", 0.0552, 0.0584, 0.757], ["C", "2i", 0.0755, 0.4354, 0.6348], ["C", "2i", 0.1089, 0.6777, 0.9136], ["C", "2i", 0.1452, 0.3904, 0.0503], ["C", "2i", 0.1739, 0.6118, 0.8144], ["C", "2i", 0.2371, 0.5878, 0.2221], ["C", "2i", 0.2827, 0.8215, 0.9835], ["C", "2i", 0.3526, 0.0556, 0.4007], ["H", "2i", 0.0055, 0.6894, 0.392], ["H", "2i", 0.05, 0.2795, 0.3479], ["H", "2i", 0.0507, 0.1771, 0.7527], ["H", "2i", 0.1409, 0.0591, 0.8382], ["H", "2i", 0.1698, 0.0108, 0.6929], ["H", "2i", 0.1814, 0.9166, 0.9929], ["H", "2i", 0.198, 0.092, 0.4496], ["H", "2i", 0.258, 0.5093, 0.4425], ["H", "2i", 0.2933, 0.462, 0.6352], ["H", "2i", 0.3606, 0.9367, 0.4032], ["H", "2i", 0.3618, 0.6579, 0.7818], ["H", "2i", 0.3291, 0.8055, 0.0661], ["H", "2i", 0.4701, 0.8572, 0.9467], ["H", "2i", 0.4791, 0.5747, 0.0941], ["H", "2i", 0.4532, 0.8628, 0.5735], ["O", "2i", 0.0621, 0.6854, 0.5939], ["O", "2i", 0.2283, 0.3393, 0.9618], ["O", "2i", 0.2554, 0.2248, 0.2591], ["O", "2i", 0.389, 0.702, 0.2814], ["N", "2i", -0.0096, 0.5163, 0.2526], ["N", "2i", 0.2984, 0.5217, 0.1206], ["S", "2i", 0.2802, 0.0608, 0.26]], "relaxed_in": "r²SCAN+rVV10", "starting_structure": "a measured one from the Crystallography Open Database"}, "ground_state": {"method": "r²SCAN+rVV10", "program": "our DFT code", "energy_above_hull_meV_per_atom": 170, "magnetic_order": "none"}, "notes_on_the_results": {"notes": ["What a shell has below the lowest energy that is counted, as in the 2s bands of N, O and F, is left out, so its count can be short. That limit may run through a band here, so the marks and centres of N 2p may depend on it."]}, "run_times": {"this_property": ["Our DFT code, r²SCAN+rVV10 single point with density of states (62 atoms, 45 k-points, 385-point k-mesh for the density of states): 3.4 min on 16 vCPUs (Intel Xeon)."]}}